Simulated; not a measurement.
{"formula": "BaTaNbS6", "space_group": "P3", "property": "spontaneous polarisation and its reversal", "method": {"name": "r²SCAN+rVV10, by the Berry phase along a path from a relaxed non-polar structure, at 0 K", "program": "The DFT code, with our own scripts for that structure, the path, the branch and the barrier", "known_error": "In our tests on 22 ferroelectric phases, the polarisation at 0 K was typically 28% from the one measured at finite temperature and usually too high, by half or more in all five with barriers under 5 meV per atom. At worst it was 6.6 times the measured one in SrBi₂Ta₂O₉ and 3.5 times in Sn₂P₂S₆, or 1.9 and 2.3 times other published values, which we took up only after seeing those misses. No measurement tests the barrier or the field."}, "notes": ["The polarisation is the change from the reference, a non-polar structure halfway to the reversed crystal, on the one branch that the Berry phase follows over 6 points of a path from there to the crystal, which are interpolated and not relaxed. It is the charge that this route carries, and one that moves other atoms, or turns whole molecules, can give another size or the opposite sign.", "The reference was relaxed with its symmetry held, and is given with its own axes, origin and order of sites.", "The shifts of the crystal's sites run from the reference to the crystal, and are measured from the mean of the S atoms.", "The reference is the top of the path. Another route could be easier.", "The ideal field comes from the path's steepest slope of the energy against the polarisation, with the whole crystal turning over at once. Real crystals switch at far lower fields, by moving the walls between domains, if they don't break down first.", "The search went on to far references, which take a large shear, or a shift of over 1.2 Å for some atom or 0.56 Å as a root mean square.", "Of four far references that were found, DFT was given only the two that a learned potential, PET-OMat, chose after relaxing each itself. No value here is the potential's.", "References were sought only in the crystal's primitive cell. An antipolar order that needs a larger cell wasn't tried, and could lie far lower, even below the crystal.", "The values leave out spin–orbit coupling.", "The remaining notes are on the crystal's structure and ground state.", "The gap in r²SCAN+rVV10 is typically 20 to 30% too narrow, by our tests."], "caution": "The crystal's structure or ground state is in some doubt; see the notes after the results.", "values": {"spontaneous_polarisation_μC_per_cm2": 17.6, "switching_barrier_upper_bound_meV_per_atom": 18.1, "polar_well_depth_upper_bound_meV_per_atom": 18.1, "ideal_switching_field_upper_bound_MV_per_cm": 10.6, "its_components_along_the_axes_μC_per_cm2": {"c": 17.6}, "quanta_between_branches_μC_per_cm2": {"c": 46.1}, "shifts_along_the_polarisation_Å": {"Ba": 0.8, "Ta": 0.09, "Nb": 0.25, "S1": 0.02, "S2": -0.02}, "reference_band_gap_eV": 1.39, "reference_energy_above_the_crystal_meV_per_atom": 18.1, "reference_structure": {"space_group": "P312", "cell": {"a": 6.417, "c": 6.495}, "sites": [["Ba", "1a", 0, 0, 0], ["Ta", "1d", "1/3", "2/3", 0.5], ["Nb", "1f", "2/3", "1/3", 0.5], ["S", "6l", 0.0011, 0.4144, 0.7288]]}}, "structure": {"cell": {"a": 6.335, "c": 6.305}, "sites": [["Ba", "1a", 0, 0, 0], ["Ta", "1b", "1/3", "2/3", 0.3879], ["Nb", "1c", "2/3", "1/3", 0.4125], ["S", "3d", 0.0043, 0.3545, 0.6054], ["S", "3d", 0.478, 0.4741, 0.1413]], "relaxed_in": "r²SCAN+rVV10", "starting_structure": "a calculated one from the Alexandria database"}, "ground_state": {"method": "r²SCAN+rVV10", "program": "dft", "energy_above_hull_meV_per_atom": 69, "magnetic_order": "none"}, "notes_on_the_results": {"notes": ["The path has a gap at every point that was calculated.", "Another reference, in space group P-6, lies 75.9 meV per atom above the crystal. Its unrelaxed path's barrier is 75.9 meV per atom. It gives the same polarisation.", "A far one, in space group P-1, lies 90.9 meV per atom above the crystal. It gives no polarisation, since it has no gap, or one under 0.15 eV, in r²SCAN+rVV10 (whose gaps are usually too narrow).", "A far one, in space group P-1, lies 92.0 meV per atom above the crystal. It gives no polarisation, since it has no gap, or one under 0.15 eV, in r²SCAN+rVV10 (whose gaps are usually too narrow).", "The remaining notes are on the crystal's structure and ground state.", "The crystal's relaxation moved far from the starting structure."]}, "run_times": {"this_property": ["r²SCAN+rVV10 relaxation, 2 runs (9 atoms, 4×4×4 k-mesh, 6 steps): 20 s each on 4 vCPUs (Intel Xeon).", "r²SCAN+rVV10 relaxation, 7 runs (9 atoms): from 12 s (5×5×5 k-mesh, 4 steps) to 53 s (200 k-points, 8 steps) on 16 vCPUs (Intel Xeon), summing to 3.3 min.", "r²SCAN+rVV10 single point, 2 runs (9 atoms): 16 s (6×6×6 k-mesh) and 20 s (192 k-points) on 4 vCPUs (Intel Xeon).", "r²SCAN+rVV10 single point with band energies, 5 runs (9 atoms): from 14 s (5×5×5 k-mesh, bands at 14 k-points) to 23 s (5×5×5 k-mesh, bands at 49 k-points) on 4 vCPUs (Intel Xeon), summing to 91 s.", "r²SCAN+rVV10 single point with band energies (9 atoms, 5×5×5 k-mesh, bands at 87 k-points): 11 s on 16 vCPUs (Intel Xeon).", "r²SCAN+rVV10 single point with Berry-phase polarisation, 7 runs (9 atoms): from 23 s to 27 s (both of those: 6×6×6 k-mesh) on 4 vCPUs (Intel Xeon), summing to 2.9 min.", "r²SCAN+rVV10 single point with Berry-phase polarisation, 5 runs (9 atoms, 7×7×7 k-mesh): 11 to 16 s each on 16 vCPUs (Intel Xeon), summing to 69 s.", "The learned potential PET-OMat, screening of polarisation-switching paths (9 atoms, 4 paths): 20 s on 4 vCPUs (AMD EPYC).", "Together these used 98 vCPU-minutes."]}}